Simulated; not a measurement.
{"formula": "C10H10O4", "space_group": "P-1", "property": "refractive index and optical absorption", "method": {"name": "r²SCAN+rVV10 by independent particles, moved to HSE06's gap, without excitons, local fields, phonons or spin–orbit coupling", "program": "dft", "known_error": "In our tests on three crystals of molecules or rare-gas atoms the refractive index was 6 to 9% too high, partly because their relaxed cells are denser than the measured ones."}, "notes": ["Local fields, which are strong in a molecule or a molecular ion, would lower the index most along its bonds, and can halve the birefringence, though they hardly changed a carbonate's.", "The onsets rest on HSE06's gap, which is too narrow in such crystals, and leave out excitons, which lower a real edge and so take back much of that error, or reverse it. In our two tests, that gap lay 0.3 and 0.4 eV above the measured edge of absorption.", "Coordinates of k are in the reciprocal axes of the conventional cell."], "caution": "The crystal's structure or ground state is in some doubt; see the notes after the results.", "structure": {"cell": {"a": 6.904, "b": 7.925, "c": 8.34, "alpha": 98.85, "beta": 114.2, "gamma": 93.37}, "sites": [["C", "2i", 0.0192, 0.0982, 0.3786], ["C", "2i", 0.0554, 0.0806, 0.6762], ["C", "2i", 0.0741, 0.1765, 0.5552], ["C", "2i", 0.111, 0.3619, 0.3078], ["C", "2i", 0.1153, 0.1678, 0.8616], ["C", "2i", 0.3575, 0.6761, 0.0899], ["C", "2i", 0.4318, 0.8237, 0.4381], ["C", "2i", 0.4405, 0.7895, 0.7293], ["C", "2i", 0.4566, 0.9228, 0.3224], ["C", "2i", 0.4742, 0.8985, 0.6139], ["H", "2i", -0.0021, 0.4314, 0.3435], ["H", "2i", 0.1123, 0.0844, 0.9554], ["H", "2i", 0.1205, 0.4, 0.1913], ["H", "2i", 0.1332, 0.3126, 0.6044], ["H", "2i", 0.2032, 0.6391, 0.0904], ["H", "2i", 0.2688, 0.3871, 0.4208], ["H", "2i", 0.343, 0.6482, 0.9537], ["H", "2i", 0.3777, 0.6866, 0.3958], ["H", "2i", 0.4676, 0.8565, 0.8643], ["H", "2i", 0.4784, 0.6051, 0.1726], ["O", "2i", 0.0354, 0.1809, 0.2541], ["O", "2i", 0.1654, 0.3234, 0.9128], ["O", "2i", 0.3839, 0.6341, 0.6823], ["O", "2i", 0.4204, 0.8589, 0.1519]], "relaxed_in": "r²SCAN+rVV10", "starting_structure": "a measured one from the Crystallography Open Database"}, "values": {"refractive_index_at_long_wavelengths": 1.88, "electronic_permittivity": 3.54, "refractive_index_at_589_nm": 2.07, "refractive_index_at_589_nm_by_polarisation": {"at 29° from a": 1.76, "at 6° from c": 2.11, "at 19° from b": 2.3}, "birefringence_at_long_wavelengths": 0.421, "birefringence_at_589_nm": 0.546, "abbe_number": null, "onset_of_direct_absorption_at_1_per_μm_eV": 2.45, "onset_above_band_gap_eV": 0.0, "onset_of_direct_absorption_at_10_per_μm_eV": 2.64, "direct_absorption_at_589_nm_per_μm": 0, "efficiency_of_an_ideal_solar_cell_0.5_μm_thick_by_direct_absorption_percent": 12.1}, "ground_state": {"method": "r²SCAN+rVV10", "program": "dft", "energy_above_hull_meV_per_atom": 276, "magnetic_order": "none"}, "notes_on_the_results": {"notes": ["Every transition is moved up by 0.78 eV, which makes the least direct gap 2.45 eV, as in HSE06. That is also its band gap.", "The transition across r²SCAN+rVV10's least direct gap, at the zone-boundary point k = (0, 0.5, 0), is weak: its Kane energy 2|p|²/m is 0.18 eV, as a mean over polarisations. No transition at that point up to 3.0 eV higher has a mean Kane energy of 1 eV.", "Some polarisation reaches 1 per μm at 2.45 eV, and at 2.85 eV all of them do, a spread of 0.40 eV. The first polarisation lies at 35° from a and the last at 20° from c, 61° apart.", "Up to 9 eV, the mean ε₂, smoothed by 0.1 eV, has 8 peaks, of which the lowest in energy and the most prominent are 4.6 at 3.0 eV, 3.8 at 4.6 eV, 2.1 at 5.8 eV and 3.1 at 7.0 eV.", "The mean index rises by 0.4088 from 656 to 486 nm, for an Abbe number of 2.6, which doesn't count, since the crystal absorbs at or near those wavelengths.", "Sunlight (AM1.5G) offers 6.8 mA/cm² above the band gap of 2.45 eV, of which a film 500 nm thick on a mirror, with no reflection at its front, absorbs 6.1. With only the radiative loss of a perfect absorber with that gap, a film's efficiency would be 12.1%.", "The remaining notes are on the crystal's structure and ground state.", "Its volume ends 6% smaller than in the measured structure from which it began. The calculation leaves out thermal and zero-point expansion.", "In our tests on crystals of molecules, so narrow a gap in r²SCAN+rVV10 was typically 25 to 40% narrower than HSE06's, which may itself be too narrow."]}, "run_times": {"this_property": ["HSE06 single point with band energies (48 atoms, 36 k-points, bands at 6 k-points): 27 s on 32 vCPUs (Intel Xeon).", "r²SCAN+rVV10 single point with independent-particle optics (48 atoms, 48 k-points, 180 bands, k·p interpolation between the k-points): 16 s on 16 vCPUs (AMD EPYC).", "r²SCAN+rVV10 single point with independent-particle optics (48 atoms, 48 k-points, 1 k-point for the optics, 61 empty bands): 27 s on 16 vCPUs (Intel Xeon).", "Together these used 26 vCPU-minutes."]}}